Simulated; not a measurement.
{"formula": "K4BiPu3O12", "space_group": "P-1", "property": "altermagnetism and spin splitting", "method": {"name": "r²SCAN+U (U = 1 eV on Pu)", "program": "dft", "known_error": "Its classing of a given order agreed with a second analysis for all 137 antiferromagnets in our tests, so it is as sure as the calculated order and structure."}, "notes": ["These values belong to the calculated collinear order, which may well not be the real one, and another order would have others.", "The values leave out spin–orbit coupling.", "The remaining notes are on the crystal's structure and ground state.", "The crystal's structure is within 0.1 Å of space group I4/m.", "The moments on plutonium are the spins alone, without the orbital moment, which opposes the spin and is usually as large or larger. The real moments on plutonium, and their order, may be quite different, or they may vanish.", "The ground state's band edges weren't searched for again with spin–orbit coupling, so its gap with that may be too wide. The ground state's two gaps alone don't show whether spin–orbit coupling has inverted the bands.", "With spin–orbit coupling a gap in r²SCAN+U is usually too narrow, unless the bands are inverted, so it needn't be nearer the real one than the gap without.", "r²SCAN+U can choose the wrong magnetic order, or give one to a crystal that really has none.", "With a U, an order of the f orbitals can distort a crystal far more than it really does."], "values": {"is_altermagnet": false, "largest_spin_moment_within_a_sphere_μB": 2.72}, "structure": {"cell": {"a": 7.407, "b": 7.42, "c": 7.426, "alpha": 109.55, "beta": 109.45, "gamma": 109.29}, "sites": [["K", "1a", 0, 0, 0], ["K", "1e", 0.5, 0.5, 0], ["K", "1f", 0.5, 0, 0.5], ["K", "1g", 0, 0.5, 0.5], ["Bi", "1b", 0, 0, 0.5], ["Pu", "1c", 0, 0.5, 0], ["Pu", "1d", 0.5, 0, 0], ["Pu", "1h", 0.5, 0.5, 0.5], ["O", "2i", 0.0121, 0.2645, 0.7812], ["O", "2i", 0.2414, 0.5101, 0.2549], ["O", "2i", 0.2504, 0.7457, 0.9991], ["O", "2i", 0.2641, 0.982, 0.7498], ["O", "2i", 0.2724, 0.2712, 0.5039], ["O", "2i", 0.4822, 0.2342, 0.2232]], "relaxed_in": "r²SCAN+U (U = 1 eV on Pu)", "starting_structure": "a calculated one from the Alexandria database"}, "ground_state": {"method": "r²SCAN+U", "program": "dft", "energy_above_hull_meV_per_atom": 33, "magnetic_order": "antiferromagnetic"}, "notes_on_the_results": {"notes": ["In the calculated order, spins are opposed in all of the Pu2–Pu3 pairs at 4.28 Å and in none of the Pu1–Pu3 pairs at 4.28 Å. An element's sites are numbered as they come in the structure. The real crystal's pattern can be another.", "It isn't an altermagnet, since a translation takes one spin's atoms to the other's, which makes the two spins' bands the same at every k-point. None of the orders that were searched is one.", "The remaining notes are on the crystal's structure and ground state.", "The crystal's relaxation began in space group Im-3m with 20 atoms in the primitive cell, and didn't keep that symmetry."]}}